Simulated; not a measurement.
{"formula": "ZnGaON", "space_group": "Pmc2_1", "property": "electronic permittivity and Born charges", "method": {"name": "HSE06 perturbation theory, with the ions held, on the structure from r²SCAN", "program": "dft", "known_error": "In our tests of HSE06 on 19 crystals without moments, the electronic permittivity was typically 2% from the measured one, and at worst 35% too low."}, "notes": ["The indices and the reflectance, at normal incidence, hold well below the gap and above the vibrations, and the polarisability is by Clausius and Mossotti's relation. A single permittivity is a mean over directions, and the single index and the reflectance follow from the mean electronic permittivity. The principal indices are listed lowest first, and the birefringence is their spread.", "Tensors have x along a and y in the plane of a and b, and a Born tensor is that of the atom at its site's listed position, with a row for each direction of the field.", "The structure's stability wasn't tested in HSE06.", "The remaining notes are on the crystal's structure and ground state.", "The gap of an oxide of Zn, Cd, In or tetravalent Sn in r²SCAN is often half the real one."], "structure": {"cell": {"a": 3.203, "b": 5.593, "c": 5.199}, "sites": [["Zn", "2a", 0, 0.1532, 0], ["Ga", "2b", 0.5, 0.329, 0.4868], ["O", "2b", 0.5, 0.3481, 0.8582], ["N", "2a", 0, 0.1821, 0.3791]], "relaxed_in": "r²SCAN", "starting_structure": "a calculated one from the Open Quantum Materials Database"}, "values": {"electronic_permittivity": 4.49, "refractive_index": 2.12, "principal_refractive_indices": [2.11, 2.111, 2.134], "birefringence": 0.024, "reflectance_below_the_gap": 0.129, "electronic_polarisability_Å3_per_formula_unit": 5.98, "electronic_permittivity_tensor": [[4.45, 0, 0], [0, 4.46, 0], [0, 0, 4.55]], "born_charges_e": [{"site": "Zn", "mean": 2.03, "tensor": [[1.82, 0, 0], [0, 2.08, -0.02], [0, -0.04, 2.18]]}, {"site": "Ga", "mean": 2.75, "tensor": [[2.88, 0, 0], [0, 2.67, 0.03], [0, 0, 2.69]]}, {"site": "O", "mean": -2.42, "tensor": [[-2.1, 0, 0], [0, -2.54, -0.21], [0, -0.09, -2.62]]}, {"site": "N", "mean": -2.36, "tensor": [[-2.59, 0, 0], [0, -2.22, -0.09], [0, -0.05, -2.26]]}]}, "ground_state": {"method": "r²SCAN", "program": "dft", "energy_above_hull_meV_per_atom": 42, "magnetic_order": "none"}, "notes_on_the_results": {"notes": ["The remaining notes are on the crystal's structure and ground state.", "The crystal lies 42 meV per atom above another structure of this formula, one from our own calculations in space group P3m1."]}, "run_times": {"this_property": ["HSE06 single point (8 atoms, 48 k-points): 10 s on 16 vCPUs (AMD EPYC).", "HSE06 DFPT permittivity and Born charges with their ground state (8 atoms, 48 k-points, 576-point k-mesh for the field's response in a reduced basis, 896-point k-mesh for the sum of the electric susceptibility, 36-point k-mesh for the exact exchange in that response): 13 min on 16 vCPUs (Intel Xeon).", "Together these used 3.5 vCPU-hours."]}}